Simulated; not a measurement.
{"formula": "B4C", "space_group": "R-3m", "property": "the elastic constants, and the bulk, shear and Young's moduli, in a hybrid", "method": {"name": "small strains in a hybrid, starting from the crystal as relaxed in r²SCANh", "program": "dft", "run_in": "r²SCANh", "as_run": ["The DFT code strained the relaxed crystal in r²SCANh. Its stresses are corrected for a coarse k-mesh by runs of r²SCAN."], "in_general": "The crystal is strained slightly along each independent direction, in the hybrid that relaxed it and its own magnetic order. Each cell's atoms are relaxed on a coarse k-mesh, and r²SCAN's change of stress on a fine one corrects for that, except in a magnetic or correlated insulator, or where a strain nearly closes r²SCAN's gap. The moduli are Hill's means at 0 K. The DFT code relaxes the crystal and each strained cell's atoms, and gives the stresses. Our own scripts combine them and fit the constants.", "caveats": ["This is the ideal B₁₂(CCC) structure that was first published. Real boron carbide has mostly B₁₁C icosahedra and C–B–C chains, and a model of that is calculated apart."]}, "notes": ["The DFT code strained the relaxed crystal in r²SCANh. Its stresses are corrected for a coarse k-mesh by runs of r²SCAN."], "structure": {"cell": {"a": 5.624, "c": 12.055}, "sites": [["B", "18h", 0.1079, 0.8921, 0.3861], ["B", "18h", 0.166, 0.834, 0.1404], ["C", "3a", 0, 0, 0], ["C", "6c", 0, 0, 0.1097]], "relaxed_in": "r²SCANh", "starting_structure": "a calculated one from the Materials Project"}, "values": {"bulk_modulus_in_GPa": 238, "shear_modulus_in_GPa": 193, "Young's_modulus_in_GPa": 455}, "notes_on_the_results": {"notes": ["Elastic constants in GPa (atoms relaxed under strains of about 1%, x along a and y in the plane of a and b): C₁₁ = 532, C₁₂ = 114, C₁₃ = 72.7, C₃₃ = 557, C₄₄ = 159, C₁₄ = 18.6.", "A polycrystal, by Hill's mean: bulk modulus 238 GPa, shear modulus 193 GPa, Young's modulus 455 GPa, Poisson's ratio 0.18.", "Held at the hybrid's lattice and not its own, and with its atoms relaxed, r²SCAN gives a bulk modulus of 238 GPa and a shear modulus of 189 GPa."]}, "run_times": {"this_calculation": ["r²SCAN relaxation in a fixed cell for the elastic constants (15 atoms, 175 k-points, 3 steps): 7 s on 4 vCPUs (AMD EPYC).", "r²SCAN relaxation in a fixed cell for the elastic constants, 4 runs (15 atoms, 175 k-points, 5 steps): 6 to 15 s each on 16 vCPUs, summing to 41 s.", "r²SCANh relaxation in a fixed cell for the elastic constants, 4 runs (15 atoms, 50 k-points): from 44 s (2 steps) to 60 s (3 steps) on 16 vCPUs, summing to 3.5 min.", "r²SCAN single point for the elastic constants, 8 runs (15 atoms): from 2 s (50 k-points) to 4 s (175 k-points) on 4 vCPUs (AMD EPYC), summing to 22 s.", "Together these used 69 vCPU-minutes."]}}